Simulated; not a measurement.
{"fragment": "H2O2", "formula": "H2O2", "face": "Mo(110)", "about": "Part of a network of reactions for the thermal atomic layer deposition of Mo on itself. The slab was cut from the crystal at rev-vdW-DF2's lattice (a = 3.149 Å), and is 6.7 Å thick, with its lowest 50% of atoms held. In rev-vdW-DF2's tests of this slab with Cl, CO and an adatom, a finer k-mesh than the energies' moved an energy of adsorption by up to 0.03 eV (1.5%), a wider cell (where the site was the same) by 0.02 eV (0.8%), and more held layers by 0.02 eV (0.9%), where the percentages are of those energies' mean size. ", "method": "Plane-wave PAW DFT. rev-vdW-DF2 made the structures and vibrations, from starts that learned potentials proposed, and r²SCAN+rVV10, optB88-vdW and RPBE are single points on those structures. optB88-vdW is close kin to rev-vdW-DF2, so their agreement shows little, and RPBE has no dispersion, so it binds large fragments too weakly. A star marks what is adsorbed. Each fragment is alone in its cell on a clean face, where a film that grows is crowded and rough. Energies are electronic, with no zero-point energy unless they say so. The slab is Mo64, with its lowest 32 atoms held, in a cell of 1.12 nm² by 22.5 Å, with a dipole correction. Its k-mesh is 2×2 shifted for structures and 3×3 for energies, which are extrapolated from a Gaussian smearing of 0.2 eV. Each energy had a search for lower electronic states. rev-vdW-DF2's also tested for a magnet, and the other methods have spin only where it found one. Free molecules and solids were relaxed in rev-vdW-DF2 too, in cells and meshes of their own, and each method has one cutoff for them and the slab. Atoms count as bonded within 1.22 times the sum of their covalent radii plus 0.1 Å, and hollows of different stacking aren't told apart. Wavenumbers are with the slab held still, so by the reduced mass the stretch of a bond to one of its atoms is too low, by up to about half where that atom is much the lighter.", "search": "The learned potential PET-MAD relaxed 40 starts, which were made by docking it at random sites. It then tried 16 changes to the lowest. Another learned potential relaxed 96 more starts. DFT relaxed 2 of the proposed structures.", "known_errors": ["Against 9 binding energies of H, O and small molecules on Ru, Rh and Ir, derived from measurements, the mean absolute error was 0.33 eV (29% of the mean size) in rev-vdW-DF2, 0.49 (43%) in r²SCAN+rVV10, 0.33 (29%) in optB88-vdW and 0.29 (25%) in RPBE. In rev-vdW-DF2, all of them were too strong. RPBE's error is mostly that of NH₃ and two alkanes, which it binds too weakly or not at all. In rev-vdW-DF2, 7 differences between them of over 0.2 eV (0.61 on average) were 25% off, and 100% had the right sign. So rev-vdW-DF2 missed our pass mark (0.2 eV and 25%, with differences under 50% off and 85% right in sign). Trends between faces are barely tested. No measured case had a halogen, a precursor or a large ligand, or was on Mo or a compound.", "A random 75 early fragments were searched again, about three times as hard and from another seed. In rev-vdW-DF2 that found a state over 0.1 eV lower (3% of a mean formation energy) in 6 of them, by at most 0.8 eV. The larger ones among them had had about 50 to 65 starts on PET-MAD, where later ones have 112."], "first_starts_that_became_something_else_on_PET-MAD": {"2 OH*": 28, "H2O* + O*": 7, "OH* + H* + O*": 2}, "outcome": "No minimum was found in which it stays whole. In rev-vdW-DF2 the lowest of its starts relaxed to 2 OH*.", "run_times": ["a search for a fragment's poses with the learned potential PET-MAD (68 atoms): 184 s on 16 vCPUs (AMD EPYC).", "relaxations with a learned potential, and not DFT (68 atoms): 25 s on one shared H100.", "rev-vdW-DF2 relaxation of a slab, 3 runs (64 to 68 atoms): 29 to 221 s each on 16 vCPUs (AMD EPYC).", "rev-vdW-DF2 single point on a slab, with a search for lower electronic states, 2 runs (64 atoms): 19 to 242 s each on 16 vCPUs (AMD EPYC).", "r²SCAN+rVV10 single point on a slab, with a search for lower electronic states (64 atoms): 123 s on 16 vCPUs (AMD EPYC).", "optB88-vdW single point on a slab, with a search for lower electronic states (64 atoms): 37 s on 16 vCPUs (AMD EPYC).", "RPBE single point on a slab, with a search for lower electronic states (64 atoms): 32 s on 16 vCPUs (AMD EPYC)."]}